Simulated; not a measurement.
{"formula": "Co2Pt", "space_group": "Cmcm", "property": "plasma frequency and Fermi velocity", "method": {"name": "r²SCAN", "program": "The DFT code and BoltzTraP2 26.3.1", "known_error": "In our tests on 28 metals, its plasma frequencies missed the measured ones by 13% in the median and were mostly too high, most of all in the magnets Fe and FeSn, at 1.7 and 2.6 times the measured."}, "notes": ["BoltzTraP2 interpolated the bands from 8234 irreducible k-points. The sums over the Fermi surface are at 300 K, without spin–orbit coupling. The plasma frequency is Drude's, unscreened. All electrons are taken to have one mean free path λ, which isn't calculated. Correlations that make electrons heavier are left out.", "These are the figures of the magnetic order that is given, and can change much with that order.", "The remaining notes are on the crystal's structure and ground state.", "r²SCAN puts the magnetic metals Cr, Fe and Co too low in energy beside many of their compounds, so one that has been made can seem unstable, most of all where that element is among its competing phases.", "r²SCAN can give a metal moments that are too large, or that the real one lacks, and can choose the wrong order."], "structure": {"cell": {"a": 7.995, "b": 4.482, "c": 4.162}, "sites": [["Co", "8g", 0.1761, 0.1665, 0.25], ["Pt", "4c", 0, 0.6843, 0.25]], "relaxed_in": "r²SCAN", "starting_structure": "a calculated one from the Alexandria database"}, "values": {"plasma_frequency_eV": 5.35, "rms_fermi_velocity_1e5_m_per_s": 5.1, "resistivity_times_mean_free_path_1e-16_ohm_m2": 11.3, "lowest_plasma_frequency_eV": 5.18, "highest_plasma_frequency_eV": 5.52, "resistivity_times_mean_free_path_along_best_axis_1e-16_ohm_m2": 10.2, "resistivity_times_mean_free_path_along_worst_axis_1e-16_ohm_m2": 12.8, "spin_polarisation_of_current_percent": 67}, "ground_state": {"method": "r²SCAN", "program": "dft", "energy_above_hull_meV_per_atom": 40, "magnetic_order": "ferromagnetic"}, "notes_on_the_results": {"notes": ["The plasma frequency is 5.52 eV along a, 5.35 along b and 5.18 along c, with a root mean square of 5.35.", "The resistivity times λ is 10.2 × 10⁻¹⁶ Ω m² along c, 11.3 along a and 12.8 along b, with a harmonic mean of 11.3.", "The mean plasma frequency is 4.89 eV for the majority spin and 2.18 eV for the minority spin, which add in squares. In these sums the two spins have 0.15 and 0.38 states per eV and atom, with root-mean-square velocities of 8.85 and 2.44 × 10⁵ m/s. With one relaxation time, the current's spin polarisation is 67%, in favour of the majority spin."]}, "run_times": {"this_property": ["r²SCAN single point with band energies, 29 runs (6 atoms, 1,152 k-points, spin-polarised): from 18 s (bands at 414 k-points) to 34 s (bands at 549 k-points) on 16 vCPUs (AMD EPYC), summing to 12 min.", "BoltzTraP2, band interpolation and Boltzmann transport, 4 runs (6 atoms): from 26 s (12 bands, 414 irreducible k-points) to 73 s (13 bands, 2,964 irreducible k-points) on 4 vCPUs (Intel Xeon), summing to 2.7 min.", "BoltzTraP2, band interpolation and Boltzmann transport (6 atoms, 13 bands, 8,234 irreducible k-points): 4.4 min on 32 vCPUs (AMD EPYC).", "Together these used 5.8 vCPU-hours."]}}